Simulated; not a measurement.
{"material": "amorphous Ca₀.₇Y₀.₃O₀.₈₄N₀.₂₁ on GaN", "family": "amorphous insulators on GaN and silicon carbide", "design": {"channel": "GaN", "host": "Ca", "guest": "Y", "share": 0.3, "nitrogen": 0.2}, "what": "one cell of amorphous Ca₀.₇Y₀.₃O₀.₈₄N₀.₂₁", "formula": "Ca37Y16N12O43", "method": "Quenched from the melt with the learned potential PET-MAD, which also gave the vibrations, and relaxed with its cell in r²SCAN (our DFT code). The gap with vibrations is from one snapshot, so its difference from the gap at rest is noisy. A gap is at Γ. It passes over one filled level for every 20 anions, and up to as many empty ones that are spread over fewer than ten atoms. The optical permittivity is from r²SCAN in VASP.", "check_against_measurements": {"summary": "Barriers for holes were compared with 18 photoemission values from three groups, mostly of simple oxides on GaN. A change of insulator within one group's values was 0.63 eV off, against 1.03 eV for predicting no change, but among the metal oxides alone it was hardly better than predicting no change. Barriers for electrons failed the same check (1.6 eV off, no better than no change), and oxynitrides, the interface's own dipole and the other properties are unchecked.", "properties": {"barrier for holes": {"bar": "missed, with an error in a change of 0.63 eV, where 0.5 was allowed and predicting no change gives 1.03", "least_change_taken_as_resolved": "0.65 eV"}}, "failed": {"barrier for electrons": "an error in a change of 1.63 eV, against a bar of 0.50 and 1.60 for predicting no change"}}, "known_limit": "Against 12 measured cases on GaN and SiC, ten of this method's conduction edges were within about 0.8 eV, as often high as low. MgO's was about 3 eV too low, and that of an oxide of Al and Ti 1.5 eV too high. So a change in the barrier for electrons between insulators was no better than predicting none.", "caveats": ["By our own rule, a cell is partly crystallised if its cations' strongest Bragg peak is over half a perfect crystal's. Glassy ones have 0.15 to 0.4 of it, and some lie between.", "The hybrid's gaps of these glasses can miss those of real films by about 2 eV either way. Silica's is 9.9 eV against a measured 8.9 (Afanas'ev and Stesmans, 2000), and MgO's barriers on GaN are 2.3 eV for holes and 0.1 for electrons, against a measured 1.2 and 2.8 (Supardan and colleagues, 2019)."], "quench_ps": 13.8, "partly_crystallised": false, "gap_ev": {"r2scan": 1.883, "hse06": 2.549, "dielectric_dependent_pbe0": 3.262, "dielectric_dependent_pbe0_with_vibrations": 3.105}, "cations": {"Ca": {"anions_around": 4.865, "median_bond_angstrom": 2.374}, "Y": {"anions_around": 5.125, "median_bond_angstrom": 2.272}}, "largest_force_left_ev_angstrom": 0.046, "structure_from_learned_potential": {"lattice_angstrom": [[12.197, 0.0, 0.0], [0.0, 12.197, 0.0], [0.0, 0.0, 12.197]], "sites_fractional": [["O", 0.8115, 0.7158, 0.4204], ["Ca", 0.3824, 0.6099, 0.0605], ["O", 0.8289, 0.4759, 0.5685], ["O", 0.8027, 0.7385, 0.0283], ["Ca", 0.2936, 0.5431, 0.7254], ["Ca", 0.8935, 0.9822, 0.6189], ["O", 0.3891, 0.1029, 0.1211], ["Y", 0.6286, 0.4883, 0.0947], ["Ca", 0.6527, 0.1292, 0.6631], ["O", 0.3309, 0.6799, 0.5772], ["O", 0.3227, 0.9213, 0.2661], ["Y", 0.4971, 0.3691, 0.4524], ["Ca", 0.8472, 0.5589, 0.9306], ["Y", 0.6676, 0.2936, 0.9108], ["O", 0.0136, 0.9338, 0.4689], ["O", 0.5261, 0.0122, 0.7115], ["Ca", 0.7884, 0.2956, 0.2452], ["Ca", 0.8672, 0.3351, 0.6737], ["N", 0.1203, 0.9865, 0.1668], ["N", 0.4107, 0.5909, 0.8575], ["O", 0.0973, 0.3157, 0.1478], ["O", 0.1796, 0.7727, 0.3821], ["Y", 0.0348, 0.1409, 0.1033], ["O", 0.5384, 0.7711, 0.4582], ["O", 0.1838, 0.6841, 0.778], ["Ca", 0.9788, 0.8729, 0.1081], ["Ca", 0.8015, 0.6472, 0.6137], ["Y", 0.9994, 0.4696, 0.4886], ["N", 0.4974, 0.2337, 0.8813], ["O", 0.9111, 0.4109, 0.3328], ["N", 0.0577, 0.638, 0.5418], ["O", 0.9238, 0.0322, 0.0081], ["Y", 0.8168, 0.7126, 0.222], ["Ca", 0.6249, 0.8631, 0.7145], ["Ca", 0.5381, 0.6581, 0.2951], ["Ca", 0.141, 0.0658, 0.5739], ["Y", 0.9955, 0.7504, 0.4126], ["N", 0.002, 0.6926, 0.2289], ["O", 0.2657, 0.3562, 0.8536], ["O", 0.2631, 0.9353, 0.5426], ["Ca", 0.4027, 0.0545, 0.582], ["O", 0.6116, 0.8235, 0.2193], ["Ca", 0.0395, 0.4967, 0.2194], ["Y", 0.1579, 0.9574, 0.344], ["O", 0.6581, 0.3165, 0.3806], ["O", 0.469, 0.0369, 0.4042], ["O", 0.6661, 0.9948, 0.9929], ["O", 0.3072, 0.9869, 0.9119], ["Ca", 0.4112, 0.2822, 0.7074], ["Ca", 0.5055, 0.9761, 0.2304], ["O", 0.3709, 0.4308, 0.5809], ["Ca", 0.8872, 0.0283, 0.3634], ["Ca", 0.7728, 0.0479, 0.1405], ["Ca", 0.0365, 0.5647, 0.7297], ["N", 0.7434, 0.0352, 0.5035], ["O", 0.171, 0.1379, 0.3995], ["Ca", 0.3477, 0.7874, 0.8649], ["Ca", 0.5191, 0.2454, 0.1578], ["O", 0.1278, 0.1845, 0.9434], ["Ca", 0.8842, 0.8036, 0.8663], ["O", 0.0217, 0.501, 0.9119], ["O", 0.6828, 0.3089, 0.0904], ["Ca", 0.506, 0.0273, 0.8925], ["Ca", 0.095, 0.0005, 0.8841], ["O", 0.5674, 0.5326, 0.4414], ["N", 0.9105, 0.1591, 0.2364], ["O", 0.6288, 0.6791, 0.684], ["Ca", 0.3013, 0.4345, 0.2328], ["Ca", 0.1276, 0.67, 0.954], ["O", 0.5244, 0.2227, 0.5649], ["O", 0.7703, 0.2127, 0.7826], ["Ca", 0.2223, 0.3203, 0.5185], ["O", 0.881, 0.6482, 0.7782], ["O", 0.5402, 0.8188, 0.8797], ["Y", 0.1408, 0.3975, 0.991], ["Ca", 0.6895, 0.8616, 0.401], ["Ca", 0.8067, 0.0546, 0.8767], ["Y", 0.2388, 0.5946, 0.4419], ["Ca", 0.3332, 0.1337, 0.3067], ["Ca", 0.1787, 0.7796, 0.6173], ["Ca", 0.7442, 0.4866, 0.4009], ["O", 0.5628, 0.6515, 0.0484], ["O", 0.0312, 0.0602, 0.7214], ["N", 0.1969, 0.5403, 0.0945], ["Y", 0.5795, 0.6295, 0.8568], ["Ca", 0.0483, 0.2696, 0.3219], ["O", 0.2696, 0.1833, 0.6455], ["N", 0.0518, 0.364, 0.632], ["Ca", 0.3146, 0.1741, 0.9513], ["N", 0.6733, 0.4751, 0.9136], ["N", 0.1562, 0.4402, 0.3818], ["O", 0.7105, 0.5661, 0.2323], ["Y", 0.6196, 0.1397, 0.4137], ["Ca", 0.4263, 0.4105, 0.9246], ["Y", 0.2789, 0.9492, 0.0914], ["O", 0.4057, 0.2971, 0.3185], ["O", 0.6298, 0.1108, 0.2396], ["Y", 0.2051, 0.7063, 0.2065], ["Ca", 0.1299, 0.2432, 0.7611], ["O", 0.0444, 0.8315, 0.94], ["O", 0.458, 0.429, 0.1061], ["Ca", 0.3678, 0.8332, 0.4259], ["Y", 0.639, 0.8165, 0.0392], ["Y", 0.5046, 0.637, 0.5651], ["O", 0.7941, 0.9194, 0.7562], ["O", 0.8347, 0.8963, 0.2449], ["O", 0.2822, 0.7709, 0.0457], ["N", 0.3453, 0.6226, 0.2913]]}, "structure_after_r2scan": {"lattice_angstrom": [[12.338, 0.067, 0.226], [0.067, 12.143, 0.166], [0.226, 0.166, 12.054]], "sites_fractional": [["O", 0.8123, 0.7079, 0.4174], ["Ca", 0.384, 0.6108, 0.0596], ["O", 0.8273, 0.4688, 0.5701], ["O", 0.8061, 0.7324, 0.0267], ["Ca", 0.2942, 0.548, 0.7281], ["Ca", 0.8883, 0.9861, 0.618], ["O", 0.3936, 0.1025, 0.1174], ["Y", 0.6262, 0.4864, 0.0942], ["Ca", 0.6365, 0.1431, 0.6712], ["O", 0.3308, 0.6854, 0.5762], ["O", 0.3227, 0.9267, 0.2708], ["Y", 0.4929, 0.3734, 0.4451], ["Ca", 0.8462, 0.5538, 0.936], ["Y", 0.6676, 0.2948, 0.9079], ["O", 0.0074, 0.9306, 0.4701], ["O", 0.5221, 0.0122, 0.713], ["Ca", 0.7903, 0.3034, 0.2428], ["Ca", 0.8693, 0.319, 0.6627], ["N", 0.1207, 0.9873, 0.1715], ["N", 0.4185, 0.5992, 0.8484], ["O", 0.0995, 0.3144, 0.1507], ["O", 0.1793, 0.7711, 0.3856], ["Y", 0.0356, 0.1434, 0.1068], ["O", 0.5344, 0.7719, 0.4527], ["O", 0.173, 0.6746, 0.7765], ["Ca", 0.9822, 0.8755, 0.1105], ["Ca", 0.8047, 0.6413, 0.6164], ["Y", 0.9988, 0.4716, 0.4867], ["N", 0.5016, 0.2374, 0.8687], ["O", 0.9114, 0.4126, 0.3335], ["N", 0.0496, 0.6365, 0.5465], ["O", 0.9312, 0.0396, 0.0081], ["Y", 0.8233, 0.706, 0.2218], ["Ca", 0.6332, 0.8712, 0.7076], ["Ca", 0.5381, 0.6581, 0.2934], ["Ca", 0.136, 0.0707, 0.5818], ["Y", 0.9952, 0.7483, 0.4124], ["N", 0.0072, 0.6921, 0.2273], ["O", 0.2704, 0.3661, 0.8447], ["O", 0.2541, 0.9378, 0.546], ["Ca", 0.3967, 0.0538, 0.5886], ["O", 0.6123, 0.8223, 0.2191], ["Ca", 0.043, 0.4953, 0.217], ["Y", 0.1562, 0.9581, 0.352], ["O", 0.6537, 0.317, 0.3753], ["O", 0.4648, 0.0359, 0.41], ["O", 0.6745, 0.9971, 0.9911], ["O", 0.3155, 0.9878, 0.9129], ["Ca", 0.3991, 0.2903, 0.7026], ["Ca", 0.5051, 0.9732, 0.2345], ["O", 0.3554, 0.4375, 0.566], ["Ca", 0.8812, 0.0221, 0.3617], ["Ca", 0.7727, 0.0531, 0.1383], ["Ca", 0.0345, 0.5566, 0.7331], ["N", 0.7362, 0.0309, 0.5058], ["O", 0.169, 0.1405, 0.4039], ["Ca", 0.3582, 0.8, 0.8659], ["Ca", 0.5198, 0.2426, 0.1583], ["O", 0.1369, 0.1878, 0.9459], ["Ca", 0.8922, 0.7982, 0.8636], ["O", 0.0209, 0.4967, 0.9221], ["O", 0.6839, 0.305, 0.089], ["Ca", 0.5132, 0.0264, 0.897], ["Ca", 0.0946, 0.0054, 0.8871], ["O", 0.5686, 0.5344, 0.4472], ["N", 0.9078, 0.1611, 0.24], ["O", 0.6331, 0.6876, 0.6788], ["Ca", 0.3002, 0.4304, 0.2299], ["Ca", 0.1281, 0.671, 0.9573], ["O", 0.5137, 0.2273, 0.5618], ["O", 0.7673, 0.2102, 0.7794], ["Ca", 0.2174, 0.3156, 0.5113], ["O", 0.8801, 0.6422, 0.7807], ["O", 0.5462, 0.8251, 0.8832], ["Y", 0.1472, 0.3978, 0.9921], ["Ca", 0.6888, 0.8564, 0.3977], ["Ca", 0.8206, 0.0547, 0.8703], ["Y", 0.2483, 0.5836, 0.4469], ["Ca", 0.3326, 0.131, 0.3095], ["Ca", 0.1705, 0.7753, 0.615], ["Ca", 0.7436, 0.4859, 0.4048], ["O", 0.5624, 0.6531, 0.0519], ["O", 0.017, 0.0638, 0.7286], ["N", 0.2026, 0.5383, 0.0917], ["Y", 0.5855, 0.637, 0.856], ["Ca", 0.0424, 0.2675, 0.3262], ["O", 0.2644, 0.1825, 0.6507], ["N", 0.051, 0.3566, 0.6257], ["Ca", 0.3211, 0.1736, 0.9464], ["N", 0.6714, 0.4771, 0.912], ["N", 0.1549, 0.4426, 0.3778], ["O", 0.7171, 0.5584, 0.2271], ["Y", 0.6142, 0.1378, 0.4151], ["Ca", 0.4315, 0.4147, 0.9177], ["Y", 0.2806, 0.9515, 0.0952], ["O", 0.4054, 0.2935, 0.3172], ["O", 0.6265, 0.1051, 0.241], ["Y", 0.206, 0.7015, 0.2103], ["Ca", 0.1295, 0.2511, 0.7649], ["O", 0.0466, 0.8347, 0.9389], ["O", 0.4582, 0.4249, 0.0998], ["Ca", 0.3642, 0.8342, 0.4321], ["Y", 0.6469, 0.8164, 0.0399], ["Y", 0.5056, 0.642, 0.5699], ["O", 0.7978, 0.914, 0.759], ["O", 0.8327, 0.8932, 0.2415], ["O", 0.2832, 0.7739, 0.0488], ["N", 0.349, 0.615, 0.2899]]}, "run_times": ["r²SCAN and HSE06 on the channel's crystal in our DFT code (4 atoms): 11 s on 16 vCPUs (Intel Xeon).", "melt, quench and vibrations of the glass with PET-MAD, 6 runs (108 atoms): 2,046 to 4,787 s each on 4 vCPUs (AMD EPYC).", "r²SCAN relaxation of the glass in our DFT code, 6 runs (108 atoms): 193 to 735 s each on 16 vCPUs (Intel Xeon).", "levels of the glass in our DFT code, once with HSE06 and twice with dielectric-dependent PBE0, 6 runs (108 atoms): 384 to 557 s each on 16 vCPUs (Intel Xeon).", "melt and quench of the insulator on the channel with PET-MAD, 10 runs (291 atoms): 634 to 2,072 s each on 16 vCPUs (AMD EPYC, Intel Xeon).", "r²SCAN relaxation of the stack in our DFT code, 10 runs (381 atoms): 616 to 2,050 s each on 16 vCPUs (AMD EPYC, Intel Xeon)."]}